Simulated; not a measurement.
{"formula": "TaFeCoPt", "space_group": "Pmmm", "property": "relaxed structure and formation energy", "method": {"name": "r²SCAN", "program": "dft", "known_error": "On magnetic metals in our tests, it missed measured formation enthalpies by 0.08 eV per atom and volumes by 2% on average. Its competing phases and elements may have used any of our builds. Put on one zero, their energies agreed within 0.13 meV per atom in nine of ten, but about one magnetic run in fifty ended in another state."}, "notes": ["A learned potential took the relaxation's first steps, and DFT finished it. No distortion of lower symmetry was looked for, except any that an order of spins or orbitals brings, so the crystal may be unstable against one.", "The values with spin–orbit coupling rest on a further run, with no atom moved and the spins started along c. All the others leave it out.", "The hull is built from a list of measured and predicted phases of these elements, in the same method. Most of those were relaxed by a learned potential and then loosely by DFT, which in a few left the potential's cell as it was.", "In our tests the cohesive energies of 22 transition metals missed by 0.4 eV per atom on average, and a compound carries its elements' errors in proportion.", "The states at the Fermi level are averaged over about 0.1 eV.", "Our list of phases has no other structure of this formula, so none was compared.", "r²SCAN puts the magnetic metals Cr, Fe and Co too low in energy beside many of their compounds, so one that has been made can seem unstable, most of all where that element is among its competing phases. In our tests, the formation energies of CoSb, Co₂P, Zr₂Co, HfCo₂, FeGe, FeSi and Cr₃Si lay about 0.1 to 0.2 eV per atom above measured ones, but those of Pt's alloys with Cr or Fe (CrPt₃, FePt, FePt₃ and Fe₃Pt) lay about as far below.", "r²SCAN can give a metal moments that are too large, or that the real one lacks, and can choose the wrong order."], "values": {"formation_energy_eV_per_atom": -0.305, "energy_above_hull_meV_per_atom": 150, "cohesive_energy_eV_per_atom": 6.06, "band_gap_eV": 0.0, "states_at_fermi_level_per_eV_per_atom": 0.29, "unenhanced_sommerfeld_coefficient_mJ_per_K2_per_mol_of_atoms": 0.68, "density_g_per_cm3": 15.16, "volume_Å3_per_atom": 13.44, "magnetic_order": "ferromagnetic", "kind_of_order_is_decided_in_this_method": true, "net_moment_μB_per_formula_unit": 1.93, "formation_energy_with_spin_orbit_eV_per_atom": -0.31, "band_gap_with_spin_orbit_eV": 0.0, "states_at_fermi_level_with_spin_orbit_per_eV_per_atom": 0.3, "dimensions_of_bonding": 3, "is_polar": false, "nearest_neighbours_Å": {"Fe–Pt": 2.64, "Ta–Co": 2.64}, "neighbours": {"Ta": "4 Co at 2.64 Å, 4 Fe at 2.66 Å and 4 Pt at 2.71 Å [cuboctahedron]", "Fe": "4 Pt at 2.64 Å, 4 Ta at 2.66 Å and 4 Co at 2.71 Å [cuboctahedron]", "Co": "4 Ta at 2.64 Å, 4 Pt at 2.66 Å and 4 Fe at 2.71 Å [cuboctahedron]", "Pt": "4 Fe at 2.64 Å, 4 Co at 2.66 Å and 4 Ta at 2.71 Å [cuboctahedron]"}, "shortest_distances_of_other_pairs_Å": {"Ta–Ta": 3.67, "Fe–Fe": 3.67, "Co–Co": 3.67, "Pt–Pt": 3.67}, "lowest_mixture_of_other_formulas": [{"formula": "FeCo", "space_group": "Pm-3m", "share_of_atoms": 0.5, "formation_energy_eV_per_atom": -0.219, "structure_is_from": "the Materials Project"}, {"formula": "TaPt", "space_group": "P4/mmm", "share_of_atoms": 0.5, "formation_energy_eV_per_atom": -0.69, "structure_is_by_analogy": true}], "energy_above_that_mixture_meV_per_atom": 150}, "structure": {"cell": {"a": 3.671, "b": 3.793, "c": 3.862}, "sites": [["Ta", "1a", 0, 0, 0], ["Fe", "1d", 0.5, 0, 0.5], ["Co", "1f", 0.5, 0.5, 0], ["Pt", "1g", 0, 0.5, 0.5]], "relaxed_in": "r²SCAN", "before_relaxation": {"source": "a calculated one from the Alexandria database", "space_group": "Pmmm", "cell": {"a": 3.671, "b": 3.837, "c": 3.863}, "sites": [["Ta", "1a", 0, 0, 0], ["Fe", "1d", 0.5, 0, 0.5], ["Co", "1f", 0.5, 0.5, 0], ["Pt", "1g", 0, 0.5, 0.5]]}}, "notes_on_the_results": {"notes": ["The formation energy is relative to bcc Ta, ferromagnetic bcc Fe, ferromagnetic fcc Co (lower in r²SCAN than its usual form) and fcc Pt."]}, "run_times": {"relaxation_and_ground_state": ["The learned potential PET-OMat, first guess at the structure, which DFT may not use (4 atoms): 8 s on 4 vCPUs (Intel Xeon).", "r²SCAN single point, 5 runs (4 atoms, spin-polarised): from 14 s (180 k-points) to 48 s (784 k-points, light settings) on 4 vCPUs, summing to 3.2 min.", "r²SCAN single point (8 atoms, 432 k-points, spin-polarised, light settings): 22 s on 16 vCPUs (AMD EPYC).", "r²SCAN relaxation, 6 runs (spin-polarised): from 12 s (4 atoms, 686 k-points, 5 steps) to 41 s (8 atoms, 392 k-points, 11 steps) on 16 vCPUs (AMD EPYC), summing to 2.3 min.", "r²SCAN single point, 15 runs (light settings): from 10 s (4 atoms, 810 k-points) to 63 s (8 atoms, 448 k-points, spin-polarised) on 4 vCPUs, summing to 6.7 min.", "r²SCAN single point, 4 runs (8 atoms, spin-polarised): from 9 s (350 k-points, light settings) to 15 s (800 k-points) on 16 vCPUs (AMD EPYC), summing to 46 s.", "r²SCAN single point with band energies (4 atoms, 3,744 k-points, bands at 615 k-points, spin-polarised): 19 s on 16 vCPUs (AMD EPYC).", "r²SCAN single point with density of states (4 atoms, 2,662 k-points, spin-polarised): 14 s on 16 vCPUs (AMD EPYC).", "r²SCAN+SOC single point with density of states (4 atoms, 2,662 k-points): 37 s on 16 vCPUs (AMD EPYC).", "Together these used 1.9 vCPU-hours."]}}